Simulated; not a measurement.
{"material": "amorphous LaYO₃ on 4H-SiC", "family": "amorphous insulators on GaN and silicon carbide", "design": {"channel": "4H-SiC", "host": "Y", "guest": "La", "share": 0.5, "nitrogen": 0}, "what": "one cell of amorphous LaYO₃", "formula": "La19Y19O57", "method": "Quenched from the melt with the learned potential PET-MAD, which also gave the vibrations, and relaxed with its cell in r²SCAN (our DFT code). The gap with vibrations is from one snapshot, so its difference from the gap at rest is noisy. A gap is at Γ. It passes over one filled level for every 20 anions, and up to as many empty ones that are spread over fewer than ten atoms. The optical permittivity is from r²SCAN in VASP.", "check_against_measurements": {"summary": "Barriers for holes were compared with 18 photoemission values from three groups, mostly of simple oxides on GaN. A change of insulator within one group's values was 0.63 eV off, against 1.03 eV for predicting no change, but among the metal oxides alone it was hardly better than predicting no change. Barriers for electrons failed the same check (1.6 eV off, no better than no change), and oxynitrides, the interface's own dipole and the other properties are unchecked.", "properties": {"barrier for holes": {"bar": "missed, with an error in a change of 0.63 eV, where 0.5 was allowed and predicting no change gives 1.03", "least_change_taken_as_resolved": "0.65 eV"}}, "failed": {"barrier for electrons": "an error in a change of 1.63 eV, against a bar of 0.50 and 1.60 for predicting no change"}}, "known_limit": "Against 12 measured cases on GaN and SiC, ten of this method's conduction edges were within about 0.8 eV, as often high as low. MgO's was about 3 eV too low, and that of an oxide of Al and Ti 1.5 eV too high. So a change in the barrier for electrons between insulators was no better than predicting none.", "caveats": ["By our own rule, a cell is partly crystallised if its cations' strongest Bragg peak is over half a perfect crystal's. Glassy ones have 0.15 to 0.4 of it, and some lie between.", "The hybrid's gaps of these glasses can miss those of real films by about 2 eV either way. Silica's is 9.9 eV against a measured 8.9 (Afanas'ev and Stesmans, 2000), and MgO's barriers on GaN are 2.3 eV for holes and 0.1 for electrons, against a measured 1.2 and 2.8 (Supardan and colleagues, 2019)."], "quench_ps": 13.8, "partly_crystallised": false, "density_g_cm3": 5.39, "optical_permittivity_zz": 3.903, "gap_ev": {"r2scan": 3.64, "hse06": 4.641, "dielectric_dependent_pbe0": 5.429, "dielectric_dependent_pbe0_with_vibrations": 5.196}, "cations": {"La": {"anions_around": 6.211, "median_bond_angstrom": 2.447}, "Y": {"anions_around": 6.105, "median_bond_angstrom": 2.278}}, "largest_force_left_ev_angstrom": 0.039, "structure_from_learned_potential": {"lattice_angstrom": [[11.836, 0.0, 0.0], [0.0, 11.836, 0.0], [0.0, 0.0, 11.836]], "sites_fractional": [["O", 0.5782, 0.4989, 0.7879], ["Y", 0.5648, 0.042, 0.0559], ["Y", 0.9202, 0.0123, 0.6577], ["O", 0.4259, 0.0382, 0.6225], ["La", 0.0676, 0.043, 0.373], ["La", 0.2502, 0.1856, 0.5828], ["O", 0.6513, 0.4421, 0.4919], ["O", 0.56, 0.7149, 0.5524], ["O", 0.3208, 0.3655, 0.8931], ["O", 0.3816, 0.309, 0.2668], ["La", 0.7602, 0.2435, 0.8572], ["O", 0.3034, 0.7337, 0.5017], ["Y", 0.3723, 0.3193, 0.0731], ["O", 0.0464, 0.0301, 0.9851], ["Y", 0.8082, 0.734, 0.1365], ["La", 0.1424, 0.3044, 0.2466], ["La", 0.251, 0.553, 0.9011], ["O", 0.602, 0.2379, 0.7498], ["La", 0.7279, 0.5266, 0.65], ["O", 0.0179, 0.4462, 0.1909], ["Y", 0.4404, 0.8666, 0.5418], ["La", 0.0513, 0.8277, 0.9261], ["O", 0.9561, 0.6532, 0.0498], ["O", 0.3139, 0.7089, 0.2026], ["O", 0.5269, 0.9393, 0.8956], ["O", 0.6171, 0.9393, 0.4863], ["O", 0.2784, 0.1511, 0.7783], ["O", 0.6597, 0.0112, 0.2192], ["Y", 0.4995, 0.3507, 0.4129], ["O", 0.4482, 0.5283, 0.3764], ["La", 0.1331, 0.2424, 0.866], ["O", 0.8702, 0.9049, 0.5112], ["O", 0.2062, 0.9625, 0.2373], ["O", 0.0653, 0.1069, 0.5687], ["O", 0.9126, 0.185, 0.7529], ["O", 0.7726, 0.4231, 0.9554], ["O", 0.5162, 0.4421, 0.0822], ["O", 0.7365, 0.8075, 0.3355], ["Y", 0.0504, 0.4917, 0.7107], ["Y", 0.7233, 0.813, 0.5834], ["La", 0.4427, 0.3588, 0.747], ["La", 0.8918, 0.0486, 0.1014], ["O", 0.8173, 0.1351, 0.5115], ["O", 0.3463, 0.5454, 0.7101], ["O", 0.8216, 0.656, 0.5181], ["Y", 0.201, 0.0545, 0.0801], ["O", 0.2351, 0.1548, 0.3872], ["La", 0.9674, 0.5141, 0.4065], ["Y", 0.9333, 0.475, 0.0267], ["O", 0.8625, 0.873, 0.0174], ["O", 0.033, 0.3346, 0.4205], ["O", 0.0229, 0.8861, 0.7438], ["O", 0.1982, 0.2385, 0.0594], ["O", 0.6974, 0.6974, 0.0019], ["O", 0.3815, 0.348, 0.5551], ["Y", 0.5598, 0.8533, 0.2763], ["La", 0.1506, 0.7731, 0.6345], ["O", 0.5397, 0.1726, 0.4216], ["O", 0.4699, 0.9074, 0.1326], ["O", 0.2675, 0.9356, 0.9515], ["La", 0.4847, 0.6824, 0.7501], ["O", 0.9149, 0.9377, 0.2742], ["O", 0.4154, 0.138, 0.0932], ["O", 0.0985, 0.8642, 0.4551], ["Y", 0.6175, 0.5371, 0.9686], ["La", 0.7131, 0.8615, 0.879], ["Y", 0.2418, 0.8104, 0.3404], ["O", 0.1956, 0.7148, 0.0015], ["Y", 0.4256, 0.5592, 0.1989], ["O", 0.0355, 0.1469, 0.2064], ["O", 0.7428, 0.9615, 0.708], ["O", 0.1249, 0.3251, 0.6771], ["Y", 0.3714, 0.9903, 0.8028], ["O", 0.896, 0.4331, 0.6313], ["La", 0.1297, 0.6153, 0.1585], ["O", 0.6927, 0.7169, 0.7453], ["Y", 0.3627, 0.7985, 0.0356], ["O", 0.4046, 0.9059, 0.3699], ["O", 0.1082, 0.5743, 0.5549], ["O", 0.4358, 0.6518, 0.9412], ["O", 0.3456, 0.8287, 0.7132], ["Y", 0.7635, 0.0016, 0.3779], ["La", 0.4001, 0.1012, 0.2988], ["Y", 0.928, 0.7821, 0.388], ["La", 0.3011, 0.5395, 0.5168], ["O", 0.0816, 0.6726, 0.3333], ["La", 0.6157, 0.1115, 0.5945], ["O", 0.8425, 0.6122, 0.2808], ["O", 0.0576, 0.4321, 0.8983], ["O", 0.574, 0.6753, 0.2182], ["O", 0.1096, 0.6531, 0.7877], ["La", 0.6616, 0.6113, 0.3803], ["O", 0.2691, 0.4804, 0.1155], ["Y", 0.9537, 0.2597, 0.575], ["O", 0.7314, 0.1031, 0.983]]}, "structure_after_r2scan": {"lattice_angstrom": [[11.029, -0.385, 0.382], [-0.385, 12.036, 0.624], [0.382, 0.624, 12.222]], "sites_fractional": [["O", 0.529, 0.5064, 0.7741], ["Y", 0.587, 0.0551, 0.0197], ["Y", 0.9371, 0.0155, 0.6428], ["O", 0.4256, 0.0307, 0.633], ["La", 0.1138, 0.0441, 0.3642], ["La", 0.2829, 0.1705, 0.5784], ["O", 0.693, 0.4733, 0.4845], ["O", 0.5453, 0.7343, 0.5667], ["O", 0.2855, 0.3183, 0.9397], ["O", 0.462, 0.3309, 0.2694], ["La", 0.8021, 0.2765, 0.8359], ["O", 0.3022, 0.7208, 0.5193], ["Y", 0.3659, 0.3117, 0.1124], ["O", 0.0784, 0.0813, 0.021], ["Y", 0.7992, 0.7334, 0.1369], ["La", 0.0541, 0.3085, 0.218], ["La", 0.1975, 0.4838, 0.9496], ["O", 0.612, 0.2565, 0.7599], ["La", 0.725, 0.5335, 0.6718], ["O", 0.0032, 0.4623, 0.0882], ["Y", 0.4351, 0.8924, 0.5222], ["La", 0.101, 0.7965, 0.8959], ["O", 0.974, 0.7003, 0.0401], ["O", 0.3122, 0.6863, 0.201], ["O", 0.5445, 0.9874, 0.8622], ["O", 0.6216, 0.9658, 0.5129], ["O", 0.2884, 0.1446, 0.7783], ["O", 0.6584, 0.0488, 0.2292], ["Y", 0.5484, 0.3596, 0.4299], ["O", 0.4467, 0.5218, 0.3919], ["La", 0.1089, 0.1958, 0.8634], ["O", 0.8859, 0.9411, 0.4815], ["O", 0.2015, 0.9337, 0.235], ["O", 0.0845, 0.1228, 0.536], ["O", 0.9486, 0.1675, 0.7425], ["O", 0.7598, 0.4643, 0.8686], ["O", 0.4744, 0.4748, 0.0546], ["O", 0.7181, 0.8272, 0.3603], ["Y", 0.0603, 0.4676, 0.7176], ["Y", 0.7271, 0.8259, 0.5783], ["La", 0.4246, 0.3335, 0.7728], ["La", 0.8799, 0.0381, 0.1152], ["O", 0.8197, 0.1503, 0.5431], ["O", 0.2755, 0.5148, 0.7334], ["O", 0.8333, 0.6814, 0.5266], ["Y", 0.2583, 0.0368, 0.0925], ["O", 0.3148, 0.0699, 0.4297], ["La", 0.9276, 0.531, 0.4392], ["Y", 0.9042, 0.5483, 0.9555], ["O", 0.7151, 0.8959, 0.0596], ["O", 0.0159, 0.3673, 0.3891], ["O", 0.026, 0.8821, 0.7343], ["O", 0.2158, 0.1875, 0.2039], ["O", 0.7485, 0.6565, 0.9869], ["O", 0.4161, 0.3383, 0.5731], ["Y", 0.585, 0.8714, 0.2321], ["La", 0.1186, 0.757, 0.6143], ["O", 0.6011, 0.1887, 0.4252], ["O", 0.4532, 0.9241, 0.1086], ["O", 0.2627, 0.9109, 0.9625], ["La", 0.4248, 0.6733, 0.7295], ["O", 0.9207, 0.8679, 0.1976], ["O", 0.441, 0.1524, 0.0833], ["O", 0.1097, 0.8596, 0.4489], ["Y", 0.6002, 0.5579, 0.9305], ["La", 0.6909, 0.8364, 0.8708], ["Y", 0.2542, 0.7893, 0.34], ["O", 0.2266, 0.668, 0.9874], ["Y", 0.4263, 0.5398, 0.2139], ["O", 0.9316, 0.1312, 0.2742], ["O", 0.7519, 0.9486, 0.7062], ["O", 0.1518, 0.3391, 0.6243], ["Y", 0.3634, 0.978, 0.8025], ["O", 0.8899, 0.4086, 0.6476], ["La", 0.1028, 0.6174, 0.1683], ["O", 0.695, 0.7045, 0.7436], ["Y", 0.3783, 0.7793, 0.0365], ["O", 0.4359, 0.8867, 0.3496], ["O", 0.0869, 0.5733, 0.5626], ["O", 0.4999, 0.7192, 0.9074], ["O", 0.2917, 0.8204, 0.7362], ["Y", 0.7629, 0.067, 0.3943], ["La", 0.4712, 0.1229, 0.2972], ["Y", 0.9242, 0.8011, 0.3671], ["La", 0.283, 0.5061, 0.5306], ["O", 0.0785, 0.6723, 0.34], ["La", 0.63, 0.1022, 0.6439], ["O", 0.8374, 0.6347, 0.2927], ["O", 0.0199, 0.3694, 0.8804], ["O", 0.5847, 0.6812, 0.2087], ["O", 0.041, 0.6148, 0.822], ["La", 0.6337, 0.6461, 0.3999], ["O", 0.2363, 0.4466, 0.1597], ["Y", 0.9767, 0.2701, 0.5588], ["O", 0.767, 0.1465, 0.9842]]}, "run_times": ["r²SCAN and HSE06 on the channel's crystal in our DFT code (8 atoms): 8 s on 16 vCPUs (Intel Xeon).", "melt, quench and vibrations of the glass with PET-MAD, 6 runs (95 atoms): 1,310 to 1,797 s each on 4 vCPUs (AMD EPYC).", "r²SCAN relaxation of the glass in our DFT code, 6 runs (95 atoms): 314 to 618 s each on 16 vCPUs (AMD EPYC, Intel Xeon).", "levels of the glass in our DFT code, once with HSE06 and twice with dielectric-dependent PBE0, 6 runs (95 atoms): 247 to 301 s each on 16 vCPUs (AMD EPYC).", "melt and quench of the insulator on the channel with PET-MAD, 10 runs (270 atoms): 1,211 to 9,970 s each on 16 vCPUs (AMD EPYC).", "r²SCAN relaxation of the stack in our DFT code, 10 runs (366 atoms): 231 to 517 s each on 16 vCPUs (AMD EPYC, Intel Xeon)."]}